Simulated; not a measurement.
{"formula": "Ti3Ni2Ga3", "space_group": "P-62m", "property": "electric field gradients and quadrupole couplings", "method": {"name": "r²SCAN", "program": "our DFT code", "known_error": "In our tests on 74 crystals, 83 quadrupole couplings of various elements lay typically 10% from the measured ones, and within 25% four times in five, though small ones can be far off."}, "notes": ["The gradients are for atoms at rest. Vzz is the tensor's principal value of largest size. A coupling is the size of eQVzz/h, for the isotope's tabulated quadrupole moment Q (Stone, IAEA, INDC(NDS)-0833, 2021).", "The gradient at Ni is less sure than the known error says. In our repeats of gradients over 0.3 × 10²¹ V/m² that passed our other checks, our DFT code's and VASP's sizes differed by over a quarter at 17 of 48 sites of Ni and 12 of 44 of Ir, against 4% of all others."], "caution": "Some of these results are doubtful; see the notes after them.", "values": {"sites": {"Ti": {"Vzz_1e21_V_per_m2": 2.86, "asymmetry": 0.39, "isotope": "49Ti", "quadrupole_coupling_size_MHz": 17.1, "highest_NQR_line_MHz": 3.61}, "Ni": {"Vzz_1e21_V_per_m2": 1.43, "asymmetry": 0.0, "isotope": "61Ni", "quadrupole_coupling_size_MHz": 5.59, "highest_NQR_line_MHz": 2.79}, "Ga": {"Vzz_1e21_V_per_m2": -5.79, "asymmetry": 0.57, "Vzz_axis": "at right angles to c", "isotope": "69Ga", "quadrupole_coupling_size_MHz": 23.9, "highest_NQR_line_MHz": 12.6}}}, "structure": {"cell": {"a": 6.602, "c": 3.052}, "sites": [["Ti", "3f", 0.413, 0, 0], ["Ni", "2d", "1/3", "2/3", 0.5], ["Ga", "3g", 0.7631, 0, 0.5]], "relaxed_in": "r²SCAN", "starting_structure": "a calculated one from the Alexandria database"}, "ground_state": {"method": "r²SCAN", "program": "our DFT code", "energy_above_hull_meV_per_atom": 53, "magnetic_order": "none"}, "notes_on_the_results": {"notes": ["By Löwdin's projections, Ga's p orbital along the axis of Vzz holds 0.97 electrons, and the two across it 0.79 each on average. These counts move charge from anions to cations, so they compare only between sites with like neighbours, and to about 0.03 electron. In our tests an imbalance of under 0.2 electron followed the gradient poorly.", "At Ti and Ni, a coarser mesh of k-points may change the gradient by up to a quarter, or by 0.04 × 10²¹ V/m² where it is small."]}, "run_times": {"this_property": ["Our DFT code, r²SCAN single point with electric field gradients (8 atoms, 3,969 k-points): 22 s on 16 vCPUs (AMD EPYC).", "Our DFT code, r²SCAN single point with electric field gradients (8 atoms, 2,100 k-points): 52 s on 4 vCPUs (AMD EPYC).", "Our DFT code, r²SCAN single point (8 atoms, 1,024 k-points): 41 s on 4 vCPUs (AMD EPYC).", "Together these used 12 vCPU-minutes."]}}